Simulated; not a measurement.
{"material": "amorphous SiO₂/largely crystalline HfO₂ with an oxide layer of 75% La and 25% Tl", "family": "dipole layers between amorphous silica and largely crystalline hafnia", "design": {"dopant": "Tl", "codopant": "La", "share": 75}, "added_cations_1e14_per_cm2": {"La": 5.44, "Tl": 1.81}, "method": "Learned potentials made this structure. NEP89 quenched the two films, and PET-MAD relaxed them, and then, with every mass set to 25 u, melted the middle of the stack at 5000 K, held it at 3200 K for 4.5 ps, cooled it to 1400 K in 9 ps and then to 100 K, and relaxed it. r²SCAN at 500 eV (PAW, Γ point, dipole correction) then relaxed it for up to 12 steps, towards 0.12 eV/Å. Atoms tagged 0 stayed where the potentials put them, and those tagged 2 moved as one body. The undoped stacks' and crystalline oxides' values were calculated beforehand in the DFT code, with the same PAW files. A threshold shift is the vacuum step of a blank, which is the same stack with a layer of HfO₂, less this stack's.", "check_against_measurements": "This method missed its check: for six elements, differences between mean shifts were 0.32 V off, where 0.25 was allowed and predicting no change gives 0.44. That supports a large change's direction, and not its size. The other quantities are unchecked. No measured shift was compared for Tl.", "limits": "There is no silicon channel, gate metal or fixed charge, and the layer was put at the interface by hand. The potentials have no explicit long-range electrostatics. PET-MAD's energies favour large dipoles more than r²SCAN's do, so it probably exaggerates differences between layers. The slab's free faces can set its gap. The melt's height is fixed by an assumed volume for each oxide, which the added thickness mostly repeats.", "note": "This is one small glass. Its step scatters from glass to glass by 0.6 to 1.2 V, depending on the layer, so only the mean of many is a prediction. A state's shares are as the DFT code divides it among the atoms, and another division would give other shares.", "zero_of_the_shifts": "The blank only adds HfO₂ to HfO₂, which should shift nothing, yet its vacuum step lies 0.26 ± 0.05 V from that of the stack with no layer, for an unknown cause. So the zero of these shifts is unsure by about that much, and those from the blank were mostly more negative than the measured ones.", "threshold_shift_of_all_cells_V": {"mean": -0.825, "standard_error": 0.069, "cells": 127, "mean_from_the_stack_with_no_layer": -0.556}, "r2SCAN": {"vacuum_step_hafnia_less_silica_eV": -0.209, "slab_gap_eV": 4.126, "highest_filled_state_shares": {"O": 0.94, "Si": 0.0, "Hf": 0.04, "La": 0.01, "Tl": 0.0}, "lowest_empty_state_shares": {"O": 0.55, "Si": 0.14, "Hf": 0.01, "La": 0.0, "Tl": 0.3}, "threshold_shift_V": -1.174, "largest_force_left_eV_per_angstrom": 0.119, "dopants": {"La": {"effective_coordination_number": 5.56, "oxygen_bond_angstrom": 2.466, "share_of_its_oxygens_on_Si": 0.38, "share_of_its_oxygens_on_Hf": 0.67}, "Tl": {"effective_coordination_number": 5.32, "oxygen_bond_angstrom": 2.863, "share_of_its_oxygens_on_Si": 1.0, "share_of_its_oxygens_on_Hf": 0.0}}, "Si_O_Si_bridges": 42, "oxygens_on_one_Si": 12, "O_O_bonds": 0}, "structure_from_the_learned_potentials": {"cell_angstrom": [10.5, 10.5, 29.0], "elements": "O O O O O O O O Si O Si O O O Si O Si O O Si O Si O O Si Si Si O O O Si O O O Si O Si O O O Si O O O O O O O O Si Si Si Si O Si O O O O Si O O Si O Si O Si O O O Si Si Hf O O Hf Hf O O O O Hf O O O O O Hf O Hf O O O O Hf O O Hf O Hf O Hf O O O O O O Hf O O O O Hf Hf Hf O Hf O O Hf O O O Hf O Hf O O O Hf Hf O O Hf O Hf O O O Hf O Hf O La O O O O La La O O La O O La La Tl O O Tl", "tags": "001010101101101100101000000111100101010101101000101000101111001110101011212122221212212111121121211212122211222212112122112122122122112111121211111111111111111111", "positions_angstrom": [[5.346, 7.885, 5.342], [6.791, 5.822, 5.742], [6.856, 0.533, 13.331], [0.037, 2.566, 6.558], [8.184, 9.247, 14.766], [3.437, 4.273, 7.977], [9.532, 2.889, 10.823], [1.665, 0.792, 5.59], [2.922, 9.212, 10.583], [7.225, 2.098, 10.055], [1.586, 2.216, 6.352], [7.539, 4.636, 10.006], [9.353, 7.875, 10.16], [2.336, 8.826, 7.088], [7.151, 0.678, 9.337], [3.467, 5.331, 14.629], [7.77, 0.373, 6.19], [4.191, 5.452, 5.718], [7.368, 3.52, 12.374], [1.474, 7.513, 7.564], [5.625, 0.246, 9.65], [8.383, 5.905, 6.012], [7.542, 0.557, 7.786], [5.347, 9.317, 7.538], [9.937, 8.491, 5.802], [5.214, 8.133, 8.653], [2.143, 9.734, 5.727], [1.596, 3.262, 9.706], [3.339, 9.051, 12.126], [3.904, 8.307, 9.619], [7.935, 8.619, 10.511], [5.153, 6.782, 7.737], [8.458, 3.424, 7.877], [4.815, 1.416, 11.902], [2.932, 2.97, 8.792], [3.116, 0.275, 10.171], [5.375, 6.476, 6.14], [9.434, 0.328, 13.011], [8.534, 5.994, 7.637], [1.3, 9.076, 10.459], [9.028, 3.075, 6.379], [5.192, 2.502, 14.189], [10.039, 4.928, 9.457], [8.937, 9.77, 5.891], [0.719, 6.912, 11.846], [9.098, 7.178, 5.265], [3.725, 9.862, 5.286], [1.899, 6.135, 6.785], [8.188, 10.166, 10.038], [8.52, 4.809, 8.747], [2.946, 9.827, 13.519], [2.922, 4.879, 6.546], [5.168, 9.394, 5.91], [10.449, 7.977, 7.256], [8.102, 9.947, 13.307], [0.84, 8.941, 5.023], [6.61, 8.09, 9.632], [0.164, 7.886, 16.376], [7.757, 8.786, 12.129], [4.724, 5.673, 15.611], [6.382, 10.398, 5.476], [2.355, 1.893, 7.738], [0.471, 7.609, 10.453], [4.206, 2.523, 9.649], [5.354, 1.092, 13.417], [8.192, 1.866, 5.682], [4.479, 1.111, 10.381], [2.261, 3.598, 5.754], [1.322, 7.061, 9.123], [8.988, 4.465, 5.527], [0.31, 3.925, 10.519], [7.919, 3.28, 10.915], [3.847, 2.326, 23.552], [9.541, 1.77, 18.617], [2.558, 4.079, 23.922], [5.65, 3.975, 18.395], [1.182, 4.078, 22.452], [0.059, 9.328, 22.156], [7.839, 5.821, 21.962], [7.834, 9.323, 21.961], [3.829, 0.27, 19.715], [3.844, 9.326, 23.553], [9.28, 5.44, 14.741], [5.312, 5.827, 22.154], [4.998, 7.576, 23.973], [6.631, 4.074, 20.29], [2.586, 9.326, 21.97], [2.482, 5.909, 19.836], [4.253, 5.335, 19.144], [0.205, 1.486, 14.161], [3.309, 0.044, 16.824], [7.804, 7.575, 23.914], [6.512, 7.464, 20.274], [4.881, 4.25, 16.505], [1.181, 7.579, 22.454], [9.064, 7.552, 20.076], [2.553, 0.576, 23.924], [2.412, 9.396, 19.917], [1.234, 7.586, 20.354], [3.849, 5.826, 23.55], [7.102, 0.58, 20.089], [6.433, 4.078, 22.447], [1.374, 0.661, 20.341], [10.244, 7.579, 23.977], [5.0, 4.077, 23.975], [2.556, 7.579, 23.926], [8.809, 9.103, 18.11], [1.926, 2.598, 17.907], [9.092, 9.326, 23.545], [2.589, 5.83, 21.969], [0.062, 2.329, 22.156], [5.308, 9.329, 22.157], [4.472, 2.35, 18.603], [9.094, 2.328, 23.546], [4.932, 0.334, 17.924], [1.549, 9.366, 16.265], [4.995, 0.578, 23.977], [2.631, 2.145, 19.706], [7.802, 0.579, 23.91], [10.242, 0.577, 23.974], [10.438, 7.594, 18.496], [7.368, 3.038, 17.994], [7.805, 4.08, 23.923], [6.675, 5.846, 18.184], [6.425, 0.578, 22.445], [7.836, 2.335, 21.962], [7.651, 9.118, 19.744], [0.065, 5.829, 22.161], [10.247, 4.076, 23.976], [1.746, 4.003, 20.252], [1.179, 0.578, 22.452], [9.094, 5.825, 23.548], [9.177, 6.058, 17.951], [9.084, 2.252, 15.179], [6.428, 7.578, 22.444], [6.001, 9.106, 18.333], [5.191, 7.203, 18.514], [3.625, 7.784, 19.578], [1.317, 9.174, 18.275], [2.587, 2.324, 21.97], [8.057, 5.798, 19.762], [5.31, 2.329, 22.157], [8.129, 2.449, 19.792], [9.263, 4.18, 19.917], [3.24, 2.507, 15.821], [6.193, 1.005, 16.636], [1.313, 3.122, 14.749], [4.351, 10.492, 14.059], [6.21, 5.812, 14.924], [8.314, 7.121, 15.827], [0.008, 3.9, 17.92], [1.282, 5.977, 18.284], [4.517, 6.922, 16.652], [0.986, 5.589, 13.783], [1.907, 0.567, 13.412], [0.388, 0.36, 15.785], [7.411, 3.72, 14.641], [8.456, 0.618, 16.76], [4.508, 4.401, 12.391], [0.867, 4.267, 11.965], [2.401, 8.729, 14.567], [0.133, 0.647, 9.437]]}, "structure_after_r2SCAN": {"cell_angstrom": [10.5, 10.5, 29.0], "elements": "O O O O O O O O Si O Si O O O Si O Si O O Si O Si O O Si Si Si O O O Si O O O Si O Si O O O Si O O O O O O O O Si Si Si Si O Si O O O O Si O O Si O Si O Si O O O Si Si Hf O O Hf Hf O O O O Hf O O O O O Hf O Hf O O O O Hf O O Hf O Hf O Hf O O O O O O Hf O O O O Hf Hf Hf O Hf O O Hf O O O Hf O Hf O O O Hf Hf O O Hf O Hf O O O Hf O Hf O La O O O O La La O O La O O La La Tl O O Tl", "tags": "001010101101101100101000000111100101010101101000101000101111001110101011212122221212212111121121211212122211222212112122112122122122112111121211111111111111111111", "positions_angstrom": [[5.346, 7.885, 5.342], [6.791, 5.822, 5.742], [6.89, 0.368, 13.136], [0.037, 2.566, 6.558], [8.126, 9.009, 14.589], [3.437, 4.273, 7.977], [9.514, 2.793, 10.663], [1.665, 0.792, 5.59], [2.869, 9.173, 10.486], [7.159, 2.059, 10.013], [1.586, 2.216, 6.352], [7.539, 4.599, 10.001], [9.348, 7.816, 10.025], [2.336, 8.826, 7.088], [7.119, 0.63, 9.33], [3.328, 5.067, 14.362], [7.77, 0.373, 6.19], [4.191, 5.452, 5.718], [7.42, 3.383, 12.344], [1.474, 7.513, 7.564], [5.598, 0.167, 9.607], [8.383, 5.905, 6.012], [7.542, 0.557, 7.786], [5.347, 9.317, 7.538], [9.937, 8.491, 5.802], [5.214, 8.133, 8.653], [2.143, 9.734, 5.727], [1.602, 3.262, 9.7], [3.341, 9.005, 11.996], [3.872, 8.259, 9.558], [7.943, 8.539, 10.412], [5.153, 6.782, 7.737], [8.458, 3.424, 7.877], [4.726, 1.209, 11.84], [2.932, 2.97, 8.792], [3.053, 0.222, 10.024], [5.375, 6.476, 6.14], [9.45, 0.11, 12.864], [8.534, 5.994, 7.637], [1.247, 9.032, 10.417], [9.028, 3.075, 6.379], [5.192, 2.257, 14.072], [10.035, 4.921, 9.458], [8.937, 9.77, 5.891], [0.636, 6.848, 11.802], [9.098, 7.178, 5.265], [3.725, 9.862, 5.286], [1.899, 6.135, 6.785], [8.163, 10.112, 10.015], [8.52, 4.809, 8.747], [3.009, 9.629, 13.469], [2.922, 4.879, 6.546], [5.168, 9.394, 5.91], [10.449, 7.977, 7.256], [8.102, 9.75, 13.158], [0.84, 8.941, 5.023], [6.604, 8.036, 9.575], [0.149, 7.377, 15.952], [7.751, 8.588, 12.017], [4.598, 5.349, 15.329], [6.382, 10.398, 5.476], [2.355, 1.893, 7.738], [0.441, 7.549, 10.413], [4.203, 2.469, 9.619], [5.369, 0.866, 13.301], [8.192, 1.866, 5.682], [4.428, 1.027, 10.307], [2.261, 3.598, 5.754], [1.334, 7.021, 9.103], [8.988, 4.465, 5.527], [0.283, 3.873, 10.498], [7.917, 3.207, 10.865], [3.737, 1.813, 23.18], [9.457, 1.284, 18.267], [2.448, 3.566, 23.55], [5.552, 3.496, 18.071], [1.071, 3.565, 22.08], [-0.051, 8.815, 21.784], [7.729, 5.308, 21.59], [7.724, 8.81, 21.589], [3.725, -0.207, 19.398], [3.734, 8.813, 23.181], [9.164, 5.073, 14.691], [5.202, 5.314, 21.782], [4.888, 7.063, 23.601], [6.537, 3.572, 19.922], [2.475, 8.813, 21.598], [2.37, 5.379, 19.464], [4.171, 4.855, 18.81], [0.136, 1.245, 14.109], [3.172, -0.409, 16.563], [7.693, 7.062, 23.542], [6.435, 6.974, 19.92], [4.809, 3.917, 16.193], [1.071, 7.066, 22.082], [8.999, 7.059, 19.718], [2.443, 0.063, 23.552], [2.318, 8.903, 19.563], [1.128, 7.054, 19.972], [3.739, 5.313, 23.178], [7.055, 0.088, 19.634], [6.322, 3.565, 22.075], [1.25, 0.148, 19.973], [10.134, 7.066, 23.605], [4.89, 3.564, 23.603], [2.445, 7.066, 23.553], [8.687, 8.516, 17.68], [1.769, 2.124, 17.575], [8.982, 8.813, 23.173], [2.479, 5.317, 21.597], [-0.048, 1.816, 21.784], [5.198, 8.815, 21.785], [4.329, 1.897, 18.228], [8.984, 1.814, 23.174], [4.822, -0.155, 17.622], [1.415, 8.976, 15.98], [4.885, 0.064, 23.605], [2.48, 1.657, 19.346], [7.692, 0.066, 23.538], [10.132, 0.064, 23.602], [10.387, 7.046, 18.14], [7.305, 2.607, 17.605], [7.695, 3.567, 23.551], [6.582, 5.378, 17.829], [6.315, 0.065, 22.073], [7.726, 1.822, 21.59], [7.578, 8.61, 19.366], [-0.046, 5.316, 21.789], [10.136, 3.563, 23.604], [1.679, 3.503, 19.933], [1.069, 0.065, 22.08], [8.984, 5.312, 23.176], [9.078, 5.574, 17.59], [9.06, 1.977, 15.157], [6.318, 7.065, 22.072], [5.918, 8.623, 17.989], [5.093, 6.728, 18.23], [3.518, 7.29, 19.262], [1.185, 8.672, 17.945], [2.477, 1.811, 21.598], [7.989, 5.305, 19.395], [5.199, 1.815, 21.784], [8.081, 2.005, 19.436], [9.187, 3.706, 19.523], [3.181, 2.103, 15.591], [6.017, 0.595, 16.326], [1.136, 2.882, 14.835], [4.459, 10.197, 13.969], [6.048, 5.516, 14.569], [8.149, 6.818, 15.622], [-0.178, 3.369, 17.263], [1.203, 5.443, 17.877], [4.403, 6.58, 16.37], [0.894, 5.506, 13.795], [2.023, 0.438, 13.561], [0.211, -0.049, 15.585], [7.282, 3.394, 14.643], [8.278, 0.171, 16.532], [4.728, 4.579, 12.203], [0.757, 4.149, 11.978], [2.415, 8.409, 14.331], [0.094, 0.595, 9.333]]}, "run_times": ["melt and quench of 2 cells with the learned potential PET-MAD, 64 runs (162 atoms): 4,202 to 8,250 s each on 4 vCPUs (AMD EPYC).", "r²SCAN relaxation, 127 runs (162 atoms): 141 to 1,299 s each on 16 vCPUs (AMD EPYC, Intel Xeon).", "HSE06 single point, 4 runs (162 atoms): 503 to 770 s each on 16 vCPUs (AMD EPYC, Intel Xeon)."]}